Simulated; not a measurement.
{"capacitor": "A film of wurtzite Al₀.₆₇Sc₀.₃₃N (0001), 8 cation planes thick, at +1% strain, between Mo(110) electrodes", "model": "It's a periodic stack at 0 K, which starts as one domain with abrupt, coherent interfaces, though the search may move their outermost anions. One slab of the electrode joins the film's top to the next image's bottom, which shorts the capacitor. The cell's area is 84.6 Å², each plane has 9 of the film's cations, and the electrodes are strained onto it. The alloy is one ordered arrangement, with the same composition in every layer, and its rarer cations in zigzag chains of neighbours across the film, so its gap can differ from a random alloy's. The strain is biaxial, and counted from the stress-free polar bulk. Below, the bulk is a crystal that is held at the film's lattice in the plane, and relaxed across it. Unless a change is named, the film starts stoichiometric, in whole bilayers. Polarisation is counted from the flat, layered form's, so it points to the metal-polar face.", "method": "Plane-wave PAW DFT in VASP 6.6.1 at 520 eV, with 2 irreducible k-points, Gaussian smearing of 0.15 eV and no spin. For each face the learned potential PET-MAD proposed structures, from a basin-hopping search of the registry and the outermost atoms' places, at one orientation of the electrode. Where it found several low ones, they were ranked by three DFT steps each, in a film of 6 cation planes whose middle was held as in the bulk. The whole stack's atoms and its third cell vector were then relaxed in r²SCAN+rVV10, with PET-MAD proposing the steps. Every other method is a single point on that structure. A barrier is the distance from the Fermi level to the film's band edge, extrapolated to its outermost cations along the straight line of the electrostatic potential at its middle's atoms, whose slope is the field. In a polar (001) fluorite that line is fitted with a tail from each face, which falls to 31% a plane, so its field is the one that the middle would have without the faces' distortions. r²SCAN+rVV10's edges are those of a crystal that repeats the film's middle, on a Γ-centred mesh and without spin–orbit coupling. Each other method's edges are those, moved by its difference from r²SCAN+rVV10 in the bulk. r²SCAN+rVV10, PBEsol, LDA and RPBE, whose gaps are too small, are each self-consistent in the whole stack, as is TASK, whose gap is wider. The values with HSE06's edges keep r²SCAN+rVV10's potential and Fermi level in the stack. The polarisation is the Berry phase of the crystal that repeats the middle, and the displacement field adds the electrons' response to the film's field, by PBEsol's optical permittivity. A layer's offset is null where it lacks a fifth or more of the bulk's anions. A contact is a pair within 1.2 times the sum of its covalent radii, and isn't a bond where anions lie between two metals.", "known_errors": "These ideal interfaces miss our marks against measured ones, which are rough, oxidised and full of defects. Our 52 barriers with HSE06's edges are a mean of 0.6 eV (28%) off, counting three that we couldn't calculate as wholly wrong, and their changes between electrodes 0.47 eV (94%), with 71% of signs right. In GaN the Fermi level always came out too near the valence band, by up to 1.2 eV. In our own tests, HSE06 in the whole stack differed from its edges alone by a mean of 0.15 eV, and by up to 0.7 (25%). An electrode twice as thick moved two stacks' barriers by up to 0.07 eV (3%), and Quantum ESPRESSO matched VASP's PBEsol barriers to a mean of 0.01 eV (under 1%). The barriers' changes on switching also miss our mark. Eight are a mean of 0.7 eV (130%) from measured ones, which is worse than guessing no change. SrRuO₃'s screening length on BaTiO₃ is 2.1 and 3.4 times two measured ones. An electrode twice as thick moved two stacks' changes by 0.05 eV (14 and 10%). Faces of nearly the same energy can have very different barriers, and the search can miss a lower one. Between HfO₂, Hf₀.₅Zr₀.₅O₂ and ZrO₂ on one electrode, beyond the usual shift between those films, 30% of the barriers differed by over 0.25 eV (14% of their mean), and the worst by 2.5 eV, which can reverse the change on switching. So such a difference may come from the face that was found, and not from the film or electrode.", "numerical_checks": "The relaxation took 8 DFT points, and left a largest force of 0.015 eV/Å. A single point with spin ended with no moment over 0.05 µB. A finer k-mesh moves PBEsol's barriers by up to 0.012 eV (0.5% of its gap), and the voltage across the film from 0.293 to 0.282 V (by 4%).", "the_film's_bulk": {"lattice": "held at the film's in the plane", "atoms_in_its_cell": 12, "that_cell's_r²SCAN+rVV10_edges_A": [5.693, 5.714, 4.899], "angles_deg": [90.0, 90.0, 119.9], "gaps_eV": {"r²SCAN+rVV10": 3.0, "PBEsol": 2.53, "LDA": 2.48, "RPBE": 2.67, "TASK": 3.65, "HSE06": 3.88}, "the_polar_phase's_r²SCAN+rVV10_polarisation_across_the_film_uC_per_cm2": 98.9, "its_PBEsol_optical_permittivity": 5.75}, "the_electrodes": {"crystal": "bcc Mo", "face": "Mo(110)", "r²SCAN+rVV10_bulk_a_b_c_A": [3.14, 3.14, 3.14], "principal_strains_to_fit_the_film_percent": [4.7, -3.4], "atomic_planes": 5, "atoms_in_its_first_plane": {"Mo": 12}}, "on_switching": {"about": "The downward state is the upward one inverted. Each polarity has its own lowest interfaces, so these include any change in their bonding or registry, which a real electrode may not follow. The effective screening length is ε₀ times the barrier's change over the displacement field's, and is negative where that bonding outweighs the imperfect screening.", "either_electrode": {"electron_barrier_with_the_polarisation_pointing_away_less_towards_it_eV": {"r²SCAN+rVV10": -0.31, "PBEsol": -0.29, "LDA": -0.27, "RPBE": -0.3, "TASK": -0.34, "the_methods_agree_in_sign": "yes", "PBEsol_on_a_finer_k-mesh": -0.28}, "r²SCAN+rVV10_effective_screening_length_A": -0.014}}, "polarised_upwards": {"outcome": "It stays polar, with 103% of the bulk's polarisation across its middle.", "between_the_outermost_cation_planes_A": 17.22, "barriers_at_the_bottom_and_top_eV": {"HSE06's edges on r²SCAN+rVV10's line-up": {"for_electrons": [1.26, 1.58], "for_holes": [2.73, 2.42]}, "r²SCAN+rVV10": {"for_electrons": [0.93, 1.25], "for_holes": [2.19, 1.87]}, "PBEsol": {"for_electrons": [0.71, 1.0], "for_holes": [1.93, 1.64]}, "LDA": {"for_electrons": [0.68, 0.95], "for_holes": [1.92, 1.65]}, "RPBE": {"for_electrons": [0.8, 1.1], "for_holes": [1.99, 1.68]}, "TASK": {"for_electrons": [1.25, 1.59], "for_holes": [2.51, 2.17]}, "PBEsol_on_a_finer_k-mesh": {"for_electrons": [0.72, 1.0], "for_holes": [1.92, 1.64]}}, "upward_field_in_the_film_MV_per_cm": {"r²SCAN+rVV10": 1.8, "PBEsol": 1.7, "LDA": 1.6, "RPBE": 1.8, "TASK": 2.0}, "r²SCAN+rVV10_in_the_middle": {"upward_polarisation_of_its_structure_at_no_field_uC_per_cm2": 101.8, "upward_displacement_field_uC_per_cm2": 102.7, "strain_across_the_film_percent": 0.4}, "r²SCAN+rVV10_cation_planes_from_the_bottom": {"height_A": [0.0, 2.45, 4.91, 7.37, 9.83, 12.29, 14.74, 17.22], "cations'_offset_above_their_layer's_anions_A": [0.51, 0.48, 0.48, 0.48, 0.48, 0.48, 0.48, 0.51], "that_offset_in_the_bulk_A": [0.47, 0.47, 0.47, 0.47, 0.47, 0.47, 0.47, 0.47], "states_at_the_Fermi_level_per_eV_and_cation": [0.049, 0.0059, 0.00079, 0.00014, 0.0003, 0.0016, 0.011, 0.06], "cations'_mean_Bader_charge_e": [2.18, 2.23, 2.23, 2.23, 2.23, 2.23, 2.22, 2.05]}, "r²SCAN+rVV10_interfaces": {"bottom": {"outermost_cations_to_the_electrode's_first_plane_A": 2.52, "that_plane's_buckling_A": 0.28, "outermost_non-metals'_heights_beyond_those_cations_A": {"N": [0.14, 0.18, 0.26, 0.42, 0.63, 0.65, 0.66, 0.82, 0.85]}, "contacts_from_the_film_to_the_electrode": [{"pair": "N–Mo", "per_nm2": 18.9, "shortest_and_mean_A": [2.06, 2.33]}, {"pair": "Al–Mo", "per_nm2": 13.0, "shortest_and_mean_A": [2.64, 2.9]}, {"pair": "Sc–Mo", "per_nm2": 14.2, "shortest_and_mean_A": [2.71, 3.22]}], "Bader_charge_of_the_electrode's_nearer_half_e_per_nm2": 3.12, "outermost_non-metals'_mean_Bader_charges_e": {"N": -2.01}, "search": "PET-MAD relaxed 192 structures, and DFT tried 4. In J/m² over the chosen one they had 0.00, 0.19, 0.22, 0.37 in r²SCAN+rVV10, roughly, and 0.00, 0.24, 0.25, 0.32 on PET-MAD."}, "top": {"outermost_cations_to_the_electrode's_first_plane_A": 2.57, "that_plane's_buckling_A": 0.37, "outermost_non-metals'_heights_beyond_those_cations_A": {"N": [-0.61, -0.56, -0.55, -0.55, -0.53, -0.52, -0.49, -0.43, -0.33]}, "contacts_from_the_film_to_the_electrode": [{"pair": "N–Mo", "per_nm2": 1.2, "shortest_and_mean_A": [2.68, 2.68]}, {"pair": "Al–Mo", "per_nm2": 18.9, "shortest_and_mean_A": [2.74, 2.98]}, {"pair": "Sc–Mo", "per_nm2": 15.4, "shortest_and_mean_A": [2.75, 3.44]}], "Bader_charge_of_the_electrode's_nearer_half_e_per_nm2": -3.07, "outermost_non-metals'_mean_Bader_charges_e": {"N": -2.21}, "search": "PET-MAD relaxed 192 structures, and DFT tried 4. In J/m² over the chosen one they had 0.00, 0.17, 0.22, 0.02 in r²SCAN+rVV10, roughly, and 0.00, 0.13, 0.13, 0.22 on PET-MAD."}}, "r²SCAN+rVV10_structure": {"formula": "Sc24N72Al48Mo60", "cell_A": [[5.693, 0.0, 0.0], [-2.846, 14.862, 0.0], [1.981, 4.605, 31.059]], "only_these_atoms_are_printed": "those from 0.7 Å inside the outermost cations' planes to 3.7 Å outside", "atoms_x_y_z_A": "Mo 5.19 0.51 -2.69; Mo 1.65 5.37 -2.62; Mo -0.99 12.65 -2.62; Mo 0.74 2.79 -2.56; Mo 1.11 10.20 -2.55; Mo 4.55 5.07 -2.51; Mo 2.94 7.64 -2.51; Mo 1.75 12.87 -2.47; Mo -0.09 7.77 -2.47; Mo 3.69 10.29 -2.47; Mo 3.37 2.77 -2.42; Mo 2.38 0.13 -2.40; N 4.80 1.84 -0.85; N 1.63 6.82 -0.82; N 1.93 3.13 -0.66; N -1.27 8.00 -0.65; N -1.12 11.66 -0.63; N 1.84 13.02 -0.42; N 1.93 9.92 -0.26; N 2.18 0.01 -0.18; N -0.82 4.91 -0.14; Sc -2.80 14.80 -0.09; Sc 2.79 5.01 -0.08; Sc -0.18 9.85 -0.03; Al 0.09 3.28 0.00; Al -0.10 6.61 0.01; Al 0.03 13.12 0.02; Al 2.98 1.69 0.03; Al 2.69 8.23 0.05; Al 2.82 11.55 0.08; N 2.97 11.68 16.62; N 0.14 3.09 16.66; N 2.92 8.08 16.67; N 0.11 13.00 16.67; N -0.14 9.87 16.69; N 3.03 1.81 16.70; N 0.04 6.75 16.73; N 2.63 4.94 16.80; N 2.74 14.81 16.89; Sc 1.95 9.91 17.10; Sc -0.82 14.84 17.17; Sc -0.91 4.88 17.19; Al -0.93 11.51 17.21; Al 1.85 6.62 17.24; Al 1.93 3.25 17.25; Al -0.98 8.27 17.26; Al 1.92 13.12 17.27; Al 4.83 1.64 17.31; Mo 2.74 14.80 19.57; Mo 1.92 4.92 19.61; Mo -0.01 7.31 19.73; Mo 0.81 2.50 19.76; Mo 2.84 7.46 19.76; Mo 3.67 2.43 19.77; Mo 0.85 9.92 19.82; Mo 3.75 9.94 19.85; Mo -1.01 12.40 19.88; Mo 1.81 12.34 19.89; Mo -0.09 14.82 19.94; Mo 4.71 4.89 19.94"}}, "run_times": ["r²SCAN+rVV10 relaxation of the film's bulk crystal in VASP, 2 runs (12 atoms): 1,127 to 1,844 s each on 32 vCPUs (AMD EPYC).", "r²SCAN+rVV10, PBEsol, LDA, RPBE, TASK band edges of the film's bulk crystal in VASP (12 atoms): 74 s on 32 vCPUs (AMD EPYC).", "HSE06 band edges of the film's bulk crystal in VASP (12 atoms): 976 s on 32 vCPUs (Intel Xeon).", "r²SCAN+rVV10 Berry phases and PBEsol optical permittivity of the film's bulk crystal in VASP (12 atoms): 548 s on 32 vCPUs (AMD EPYC).", "r²SCAN+rVV10 relaxation of an electrode's bulk crystal in VASP (2 atoms): 164 s on 16 vCPUs (AMD EPYC).", "search for an interface's structure with the learned potential PET-MAD, 2 runs (132 atoms): 382 to 516 s each on 32 vCPUs (Intel Xeon).", "first relaxation of a capacitor with the learned potential PET-MAD, 8 runs (168 to 204 atoms): 14 to 32 s each on 8 vCPUs (AMD EPYC, Intel Xeon).", "r²SCAN+rVV10 relaxation of a capacitor in VASP, with steps from PET-MAD, 9 runs (168 to 204 atoms): 1,544 to 5,304 s each on 32 vCPUs (AMD EPYC, Intel Xeon).", "r²SCAN+rVV10 single point of a capacitor in VASP, with Bader charges by critic2 (204 atoms): 1,849 s on 32 vCPUs (AMD EPYC).", "PBEsol, LDA, RPBE single points of a capacitor in VASP (204 atoms): 1,638 s on 32 vCPUs (AMD EPYC).", "PBEsol single point of a capacitor in VASP (204 atoms): 1,562 s on 32 vCPUs (AMD EPYC).", "r²SCAN+rVV10 single point of a capacitor with spin in VASP (204 atoms): 2,538 s on 32 vCPUs (AMD EPYC).", "TASK single point of a capacitor in VASP (204 atoms): 1,194 s on 32 vCPUs (Intel Xeon).", "r²SCAN+rVV10 band edges and Berry phase of a crystal that repeats the film's middle in VASP (12 atoms): 118 s on 32 vCPUs (Intel Xeon)."]}